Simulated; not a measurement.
{"property": "binding of a point defect to a dislocation", "host": "GaAs", "host_structure": "zinc-blende", "dislocation": "30° Shockley partial", "burgers_vector": "1/6⟨112⟩, 2.31 Å long", "line": "⟨110⟩", "glide_plane": "{111}", "core": "As core", "form": "glide set, with its core atoms paired along the line", "defect": "interstitial Li", "series": ["Interstitials at the 30° Shockley partial (As core) in GaAs, by defect", "Interstitial Li at the dislocations of GaAs, by dislocation"], "definition": "The defect's energy in the perfect crystal less that at its best place found at the core, each over the same cell without it, so that a positive value means attraction. The defect is defined by the atoms added and removed, and may take any shape. The main value has the Fermi level at the middle of each method's own gap, and on each side the charge that HSE06 makes stable there, among those found. The cores' own bands keep their filling.", "cell": "A periodic cell of 576 atoms, 16.0 Å long along the line, has two straight dislocations of opposite sign, joined by a ribbon of intrinsic stacking fault. Each lies 19 Å from the nearest other, and the cell was strained to cancel its mean stress, except along the line. The two cores are chemically unlike, and can carry opposite charges, which shifts each one's electrostatic potential. One dislocation takes the defect.", "method": "Plane-wave PAW DFT in our DFT code, at 0 K, with no vibrations or spin–orbit coupling. Every run has a cutoff of 330 eV (the middle of its fade, and below the program's default for many elements), with our DFT code's larger frozen core for As, and Gaussian smearing of 0.01 eV. r²SCAN relaxed the structures, at its own lattice. The values in HSE06 and a dielectric-dependent r²SCAN hybrid (8.6% exact exchange, which is 1/ε∞ in r²SCAN) are single points on those. Each supercell's energy follows our DFT code's search for lower electronic states, magnetic ones included. The reference is a perfect supercell of 576 atoms with the same length along the line. Forces are under 0.02 eV/Å, at the k-point (¼, ¼, ¼). Charged cells have Kumagai and Oba's correction, with r²SCAN's static permittivity (a mean of 13.7), and the two cells are aligned by the potential at the atoms farthest from the cores. A charge counts only where our own test finds its carriers bound to the defect, and not spread through the cell or along a core. A carrier that only a hybrid's own relaxation would trap is missed.", "search": "At the core the learned potential PET-MAD made 96 relaxations, from unlike hollows and other places and from random leaps. At each charge of the main search another learned potential relaxed 76 starts. In 192 more in all, the interstitial had changed places with a near atom. DFT relaxed 30 structures: the lowest of those, and at other charges its own lowest, and some for their likeness to the crystal's best. The perfect crystal was searched likewise, with 6 in DFT.", "known_errors": "This kind of calculation missed its small check against measurements. In Si, r²SCAN binds neutral O 44% and neutral B 90% more strongly than measured, and neutral Au 53% more weakly, though measurements average over sites. A weaker check of sites, mostly against images of nitride alloys, passed with 9 of 10: in eight cases in GaN, AlN and diamond (four from one experiment) r²SCAN puts the solute on the observed side of the core, as its size alone would, and in GaN it picks the dislocation that gathers more Al, but not the one that gathers more Mg. Binding energies in other hosts, and the charge levels, are unchecked. In 15 repeats, a cell with 1.8 times the atoms changed r²SCAN's binding by 0.025 eV (3%) on average, and by up to 0.08 eV (20%) for a charged dopant in GaAs. In 5, a longer line changed it by 0.016 eV (1%) on average. In 29 random cases, two searches from different seeds, one twice as wide and neither with exchanges of atoms, gave main values within 0.05 eV in 25. For a vacancy and an interstitial in SiC they differed by 0.6 and 0.7 eV (19 and 66%). In 6 cases the energy at some charge differed by over 0.1 eV, so the other charges and the levels are less sure. On 67 bindings in 14 semiconductors, r²SCAN in VASP differed by 0.024 eV (2%) on average, and at most by 0.18 eV (43%), for Cu in InP. That leaves out five in which VASP ended in another spin state, and those in which it gave no value. In 58 tests of r²SCAN, PBEsol and RPBE on small cells, these settings gave forces within 0.5% of those at 600 eV with the default cores.", "doubts": ["A charged defect's binding here includes the electrostatic potential of a charged line, which depends on the distance to the other core, and in a real crystal on its screening."], "charge": {"at_the_core": -1, "in_the_perfect_crystal": 1}, "binding_energy_eV": {"r²SCAN": 0.6, "HSE06": 0.45, "dielectric-dependent r²SCAN hybrid": 0.61}, "agreement": "All find attraction. They span 0.16 eV, or 29% of their mean size.", "by_charge": {"+3": {"r²SCAN at the core": "leaves holes in a band", "r²SCAN in the perfect crystal": "leaves holes in a band"}, "+1": {"r²SCAN at the core": "4 As + 6 Ga at 2.50–2.96 Å, 0.0 μB", "r²SCAN in the perfect crystal": "4 As + 6 Ga at 2.50–2.90 Å, 0.0 μB", "binding_eV": {"r²SCAN": -0.04, "HSE06": -0.05}}, "0": {"r²SCAN at the core": "4 As + 4 Ga at 2.53–3.01 Å, 1.0 μB, and metastable, as freeing carriers to a band gains 0.22 eV", "r²SCAN in the perfect crystal": "leaves electrons in a band"}, "−1": {"r²SCAN at the core": "4 As + 5 Ga at 2.65–3.24 Å, 0.0 μB", "r²SCAN in the perfect crystal": "leaves electrons in a band"}, "−2": {"r²SCAN at the core": "4 As + 5 Ga at 2.61–3.24 Å, 1.0 μB, but not stable while the clean core is neutral, so the core itself may hold these carriers", "r²SCAN in the perfect crystal": "not calculated"}, "−3": {"r²SCAN at the core": "4 As + 4 Ga at 2.53–3.02 Å, 0.0 μB, but not stable while the clean core is neutral, so the core itself may hold these carriers", "r²SCAN in the perfect crystal": "not calculated"}}, "charge_levels": {"about": "Transitions between the charges that count, in eV above the perfect crystal's valence edge, so with no shallow, hydrogen-like ones. HSE06 has only the charges that r²SCAN makes stable in or near its gap, at the core or in the crystal. The core's are given only within the window in which the clean core stays neutral, as judged by the clean array's bands and by opening a bond to trap two carriers.", "r²SCAN": {"crystal's_gap": 0.96, "in_the_perfect_crystal": "none found", "window": [0.1, 0.65], "at_the_core": {"+1/−1": 0.16}, "binding_eV_with_the_Fermi_level_at_the_window's_ends": [-0.04, 0.94]}, "HSE06": {"crystal's_gap": 1.36, "in_the_perfect_crystal": "none found", "window": [0.12, 0.93], "at_the_core": {"+1/−1": 0.43}, "binding_eV_with_the_Fermi_level_at_the_window's_ends": [-0.05, 0.95]}}, "by_place": {"about": "r²SCAN's binding at each unlike place that it relaxed, with the charge +1 there and in the perfect crystal. It leaves out 1 where the defect didn't hold that charge or the other dislocation changed, which may be lower.", "columns": ["x from the core's middle (Å)", "y", "the clean site's volume (% over the crystal's)", "nearest atoms", "binding (eV)"], "rows": [[1.6, 4.9, 2.2, "4 As + 6 Ga at 2.50–2.96 Å", -0.04], [-0.6, 1.5, 5.1, "5 As + 5 Ga at 2.57–3.21 Å", -0.07], [-0.7, 1.2, 4.3, "4 As + 6 Ga at 2.66–3.28 Å", -0.07], [-4.5, 1.4, 0.7, "4 As + 6 Ga at 2.54–3.09 Å", -0.1], [-1.4, -5.0, -2.0, "4 As + 6 Ga at 2.46–2.92 Å", -0.12], [2.9, 1.7, 2.1, "4 As + 5 Ga at 2.46–2.98 Å", -0.16]]}, "structures_in_r²SCAN": {"about": "Of the main states. Atoms are given in Å from the guest, with z along the line, and at the core y normal to {111}. The crystal's nearest neighbours are 2.45 Å apart. An interstitial's clean site is the six nearest atoms of the clean cell. A Löwdin charge depends on its basis, and suits only a comparison of the two places.", "clean_core": {"period_ang": 8.02, "in_8.02_ang_of_line": {"rings_of_3_4_5_or_7_atoms": {"5": 3}, "atoms_without_their_four_usual_neighbours": {"As bonded to 1 As and 3 Ga": 2}}, "shortest_and_longest_bonds_ang": {"Ga–As": [2.4, 2.56], "As–As": [2.53, 2.53]}, "least_and_greatest_bond_angle_deg": [91, 124]}, "at_the_core": {"ang_from_the_core's_middle": 1.3, "side": "the extra half-plane's (compressed)", "clean_site's_Voronoi_volume_percent_over_the_crystal's": 3.1, "electron's_potential_energy_at_the_clean_site_over_the_far_atoms'_eV": -0.31, "nearest_atoms": "4 As + 5 Ga at 2.65–3.24 Å", "host_atoms_that_moved_over_0.3_bonds": 2, "Lowdin_charge_e": 0.76, "moment_added_to_the_cell_muB": 0.0, "charge_correction_eV": 0.05, "atoms": ["Li 0.00 0.00 0.00", "As -0.38 0.31 -2.60", "As -0.20 0.34 2.66", "Ga 1.83 1.31 1.75", "Ga -0.30 -2.04 -2.04", "As 0.81 -2.79 0.04", "Ga -0.30 -2.03 2.16", "As 2.97 0.48 -0.30", "Ga -2.34 1.31 -1.58", "Ga 1.81 1.27 -2.36", "As -3.52 0.48 0.42", "Ga -2.36 1.32 2.45", "Ga 3.11 -1.98 -0.16", "Ga -3.68 -1.99 0.29", "As 1.58 3.72 1.25", "As -2.59 -2.85 -1.77"]}, "in_the_perfect_crystal": {"nearest_atoms": "4 As + 6 Ga at 2.50–2.90 Å", "host_atoms_that_moved_over_0.3_bonds": 0, "Lowdin_charge_e": 0.76, "moment_added_to_the_cell_muB": 0.0, "charge_correction_eV": 0.06, "atoms": ["Li 0.00 0.00 0.00", "As 0.00 -2.50 0.00", "As -1.18 0.84 -2.04", "As 2.36 0.84 0.00", "As -1.18 0.84 2.04", "Ga 2.36 -1.67 0.00", "Ga -1.18 -1.67 -2.04", "Ga 1.18 1.67 -2.04", "Ga -1.18 -1.67 2.04", "Ga 1.18 1.67 2.05", "Ga -2.36 1.67 0.00"]}}, "run_times": ["r²SCAN relaxation of the host alone in the dipole's cell, with a search for lower electronic states, in our DFT code (576 atoms): 48 s on one H200.", "a search of a defect's sites and shapes, with the learned potential PET-MAD, 2 runs (576 atoms): 350 to 516 s each on 16 vCPUs (AMD EPYC).", "r²SCAN relaxation of the defect in the dipole's cell, with a search for lower electronic states, in our DFT code, 30 runs (577 atoms): 47 to 149 s each on one H100.", "relaxations with a learned potential, and not DFT, 14 runs (577 atoms): 4 to 28 s each on one shared H100.", "r²SCAN relaxation of the host after the guest has left, in the dipole's cell, with a search for lower electronic states, in our DFT code, 3 runs (576 atoms): 51 to 67 s each on one H100.", "HSE06 single point of the defect in the dipole's cell, with a search for lower electronic states, in our DFT code, 3 runs (577 atoms): 99 to 101 s each on one H100.", "HSE06 single point of the host alone in the dipole's cell, with a search for lower electronic states, in our DFT code (576 atoms): 93 s on one H100.", "r²SCAN relaxation of carriers that the clean core traps, in the dipole's cell, with a search for lower electronic states, in our DFT code (576 atoms): 52 s on one H200.", "r²SCAN relaxation of carriers that the clean core traps, in the dipole's cell, with a search for lower electronic states, in our DFT code (576 atoms): 54 s on one H100.", "HSE06 single point of carriers that the clean core traps, in the dipole's cell, with a search for lower electronic states, in our DFT code (576 atoms): 89 s on one H200.", "dielectric-dependent r²SCAN hybrid single point of the defect in the dipole's cell, with a search for lower electronic states, in our DFT code (577 atoms): 128 s on one H100.", "dielectric-dependent r²SCAN hybrid single point of the host alone in the dipole's cell, with a search for lower electronic states, in our DFT code (576 atoms): 113 s on one H200.", "r²SCAN relaxation of the host alone in the perfect supercell, with a search for lower electronic states, in our DFT code (576 atoms): 41 s on one H100.", "r²SCAN relaxation of the defect in the perfect supercell, with a search for lower electronic states, in our DFT code, 6 runs (577 atoms): 44 to 96 s each on one H100.", "HSE06 single point of the defect in the perfect supercell, with a search for lower electronic states, in our DFT code (577 atoms): 100 s on one H100.", "HSE06 single point of the host alone in the perfect supercell, with a search for lower electronic states, in our DFT code (576 atoms): 87 s on one H200.", "dielectric-dependent r²SCAN hybrid single point of the defect in the perfect supercell, with a search for lower electronic states, in our DFT code (577 atoms): 126 s on one H100.", "dielectric-dependent r²SCAN hybrid single point of the host alone in the perfect supercell, with a search for lower electronic states, in our DFT code (576 atoms): 114 s on one H200."]}